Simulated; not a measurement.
{"formula": "Y3Sc3NiTe2", "space_group": "P-62m", "property": "surface energy and work function", "of": {"face": "(1 1 -2 0)", "terminations": ["Sc, with 2 Y at 0.26 Å and NiTe2 at 1.81 Å beneath it as cut", "Y, with 2 Sc at 2.21 Å beneath it as cut"]}, "method": {"name": "r²SCAN on a slab", "program": "dft", "known_error": "In our r²SCAN tests on four faces of Fe and Ni, work functions were 0.25 to 1.0 eV too low, and Fe's mean surface energy matched measurement; other magnets' are untested."}, "notes": ["The slab was started in the crystal's magnetic order, and no other was tried at the face.", "The surface stress is rough: in our test on one face of a metal, it went from 0.8 to 1.9 N/m with the mesh and the thickness.", "The cut isn't flat, but goes round some atoms.", "The cut breaks 14.6 Y–Sc (3.64 Å), 14.6 Y–Te (3.16 Å) and 7.3 Sc–Te (3.17 Å) bonds per nm², for the two new faces together.", "The slab's two sides differ, so its energy and stress are their means, and any pair of numbers is in the order of the terminations.", "The slab is bare and stoichiometric. A learned potential (PET-OMat) chose its cut and starting positions, from which r²SCAN relaxed it, with its middle held. A reconstruction may have been missed, and no other thickness was tried.", "The values leave out spin–orbit coupling."], "caution": "The crystal's structure or ground state is in some doubt; see the notes after the results.", "values": {"mean_surface_energy_J_per_m2": 0.96, "work_function_eV": [3.32, 2.89], "mean_tensile_surface_stress_averaged_over_directions_N_per_m": 0.3, "outer_atoms_move_out_from_slab_middle_A": [{"Sc": 0.05}, {"Y": -0.18}]}, "structure": {"cell": {"a": 7.972, "c": 3.969}, "sites": [["Y", "3f", 0.3905, 0, 0], ["Sc", "3g", 0.7726, 0, 0.5], ["Ni", "1a", 0, 0, 0], ["Te", "2d", "1/3", "2/3", 0.5]], "relaxed_in": "r²SCAN", "starting_structure": "a calculated one from the Open Quantum Materials Database", "slab": {"atoms": 27, "thickness_A": 12.0, "surface_cell": {"a": 3.97, "b": 13.81, "gamma": 90.0}}}, "ground_state": {"method": "r²SCAN", "program": "dft", "energy_above_hull_meV_per_atom": 10, "magnetic_order": "ferromagnetic", "kind_of_order_is_decided_in_this_method": false}, "notes_on_the_results": {"notes": ["Another cut of this face gives 0.91 J/m², as the mean of its two sides.", "The remaining notes are on the crystal's structure and ground state.", "The magnetic order is undecided, since the lowest states are too close to rank with confidence. DFT often gives a metal weak moments that the real one lacks, so this one's may not be real."]}, "run_times": {"this_property": ["The learned potential PET-OMat, first guess at the structure, which DFT may not use (9 atoms): 12 s on 4 vCPUs (AMD EPYC).", "The learned potential PET-OMat, screening and relaxations of candidate slabs, 3 runs (at most 96 atoms): from 19 s (1 face) to 2.6 min (9 faces) on 16 vCPUs (AMD EPYC), summing to 4.1 min.", "r²SCAN relaxation in a fixed cell, 4 runs (spin-polarised, cell with vacuum): from 2.1 min (27 atoms, 30 k-points, 5 steps) to 6.7 min (18 atoms, 50 k-points, 9 steps) on 16 vCPUs, summing to 16 min.", "r²SCAN single point, 10 runs (spin-polarised): from 33 s (9 atoms, 833 k-points) to 8.6 min (18 atoms, 98 k-points, cell with vacuum) on 16 vCPUs, summing to 37 min.", "Together these used 15 vCPU-hours.", "These runs were for 4 cuts of its faces together."]}}